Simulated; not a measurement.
{"series": "A monolayer of CuInP₂S₆", "what_changes": "the biaxial strain", "about": "These values are gathered from the members' own records, and the series may have further members that aren't given here. A pair of members is compared in the methods that have both. The methods disagree on it if two put it in opposite orders, each by more than any stated margin, and it's otherwise too close to tell if one is within that margin. Signs are counted likewise. A percentage is null where the mean size is within the margin. Agreement between methods doesn't show that they're right.", "quantities": [{"quantity": "the size of the polarisation, in pC/m", "methods_and_checks": ["Plane-wave PAW DFT in VASP, for free-standing layers with static nuclei, each in its method's own structure. Any values in HSE06 or the RPA are instead single points on the r²SCAN+rVV10 structures. Each layer's type of structure is assumed, and it may never have been made in that form. The cell is hexagonal, with 10 atoms. The polar shift is the height of the mobile ion (Cu or Ag) over the middle of the chalcogens' two planes. The barrier is the top of the path over the polar form, with that form's lattice held. Polarisations, energies and gaps weren't checked against measurements. r²SCAN+rVV10's polar displacements are 21% off those measured in bulk crystals."], "members": [{"member": "−4% strain", "note": "Its HSE06 values are at 600 eV and 6×6 k-points, which is finer than in most cases.", "r²SCAN+rVV10": 4.17, "r²SCAN": 4.36, "PBEsol": 3.63, "LDA": 3.59, "HSE06": 4.23}, {"member": "−2% strain", "r²SCAN+rVV10": 4.24, "r²SCAN": 4.39, "PBEsol": 3.62, "LDA": 3.51, "HSE06": 4.32}, {"member": "−1% strain", "r²SCAN+rVV10": 4.26, "r²SCAN": 4.42, "PBEsol": 3.65, "LDA": 3.5, "HSE06": 4.35}, {"member": "0% strain", "note": "In r²SCAN+rVV10, r²SCAN, PBEsol and LDA another form lies lower.", "r²SCAN+rVV10": 4.29, "r²SCAN": 4.47, "PBEsol": 3.68, "LDA": 3.52, "HSE06": 4.38}, {"member": "+1% strain", "r²SCAN+rVV10": 4.33, "r²SCAN": 4.5, "PBEsol": 3.76, "LDA": 3.58, "HSE06": 4.43}, {"member": "+2% strain", "r²SCAN+rVV10": 4.38, "r²SCAN": 4.55, "PBEsol": 3.85, "LDA": 3.66, "HSE06": 4.48}, {"member": "+4% strain", "r²SCAN+rVV10": 4.47, "r²SCAN": 4.61, "PBEsol": 4.03, "LDA": 3.86, "HSE06": 4.56}], "agreement": {"margin": 0.1, "all methods": {"on_each_member's_sign": {"agree": 7, "disagree": 0}, "on_each_pair's_order": {"agree": 7, "disagree": 0, "too_close_to_tell": 14}}, "r²SCAN against r²SCAN+rVV10": {"on_each_member's_sign": {"agree": 7, "disagree": 0}, "on_each_pair's_order": {"agree": 10, "disagree": 0, "too_close_to_tell": 11}, "mean_difference": 0.166, "mean_absolute_difference_as_percent_of_the_mean_size": 3.8, "mean_absolute_difference_in_changes_between_members_as_percent_of_their_mean_size": 17.6}, "PBEsol against r²SCAN+rVV10": {"on_each_member's_sign": {"agree": 7, "disagree": 0}, "on_each_pair's_order": {"agree": 9, "disagree": 0, "too_close_to_tell": 12}, "mean_difference": -0.56, "mean_absolute_difference_as_percent_of_the_mean_size": 13.0, "mean_absolute_difference_in_changes_between_members_as_percent_of_their_mean_size": 61.6}, "LDA against r²SCAN+rVV10": {"on_each_member's_sign": {"agree": 7, "disagree": 0}, "on_each_pair's_order": {"agree": 7, "disagree": 0, "too_close_to_tell": 14}, "mean_difference": -0.703, "mean_absolute_difference_as_percent_of_the_mean_size": 16.3, "mean_absolute_difference_in_changes_between_members_as_percent_of_their_mean_size": 72.0}, "HSE06 against r²SCAN+rVV10": {"on_each_member's_sign": {"agree": 7, "disagree": 0}, "on_each_pair's_order": {"agree": 10, "disagree": 0, "too_close_to_tell": 11}, "mean_difference": 0.0871, "mean_absolute_difference_as_percent_of_the_mean_size": 2.0, "mean_absolute_difference_in_changes_between_members_as_percent_of_their_mean_size": 12.8}}}, {"quantity": "the barrier to uniform reversal with the lattice held, in meV per cell", "methods_and_checks": ["Plane-wave PAW DFT in VASP, for free-standing layers with static nuclei, each in its method's own structure. Any values in HSE06 or the RPA are instead single points on the r²SCAN+rVV10 structures. Each layer's type of structure is assumed, and it may never have been made in that form. The cell is hexagonal, with 10 atoms. The polar shift is the height of the mobile ion (Cu or Ag) over the middle of the chalcogens' two planes. The barrier is the top of the path over the polar form, with that form's lattice held. Polarisations, energies and gaps weren't checked against measurements. r²SCAN+rVV10's polar displacements are 21% off those measured in bulk crystals."], "members": [{"member": "−4% strain", "note": "Its HSE06 values are at 600 eV and 6×6 k-points, which is finer than in most cases.", "r²SCAN+rVV10": 86.85, "r²SCAN": 148.0, "PBEsol": 74.82, "LDA": 63.46, "HSE06": 60.99}, {"member": "−2% strain", "r²SCAN+rVV10": 183.29, "r²SCAN": 236.9, "PBEsol": 163.53, "LDA": 151.96, "HSE06": 165.56}, {"member": "−1% strain", "r²SCAN+rVV10": 220.05, "r²SCAN": 265.56, "PBEsol": 196.7, "LDA": 185.82, "HSE06": 221.21}, {"member": "0% strain", "note": "In r²SCAN+rVV10, r²SCAN, PBEsol and LDA another form lies lower.", "r²SCAN+rVV10": 245.99, "r²SCAN": 286.32, "PBEsol": 217.45, "LDA": 214.43, "HSE06": 243.3}, {"member": "+1% strain", "r²SCAN+rVV10": 263.99, "r²SCAN": 301.41, "PBEsol": 232.54, "LDA": 236.43, "HSE06": 259.3}, {"member": "+2% strain", "r²SCAN+rVV10": 276.98, "r²SCAN": 310.7, "PBEsol": 243.29, "LDA": 247.95, "HSE06": 274.48}, {"member": "+4% strain", "r²SCAN+rVV10": 250.68, "r²SCAN": 274.17, "PBEsol": 252.21, "LDA": 259.19, "HSE06": 270.42}], "agreement": {"margin": 0.5, "all methods": {"on_each_member's_sign": {"agree": 7, "disagree": 0}, "on_each_pair's_order": {"agree": 18, "disagree": 3}}, "r²SCAN against r²SCAN+rVV10": {"on_each_member's_sign": {"agree": 7, "disagree": 0}, "on_each_pair's_order": {"agree": 20, "disagree": 1}, "mean_difference": 42.2, "mean_absolute_difference_as_percent_of_the_mean_size": 19.3, "mean_absolute_difference_in_changes_between_members_as_percent_of_their_mean_size": 21.1}, "PBEsol against r²SCAN+rVV10": {"on_each_member's_sign": {"agree": 7, "disagree": 0}, "on_each_pair's_order": {"agree": 19, "disagree": 2}, "mean_difference": -21.0, "mean_absolute_difference_as_percent_of_the_mean_size": 9.8, "mean_absolute_difference_in_changes_between_members_as_percent_of_their_mean_size": 20.1}, "LDA against r²SCAN+rVV10": {"on_each_member's_sign": {"agree": 7, "disagree": 0}, "on_each_pair's_order": {"agree": 19, "disagree": 2}, "mean_difference": -24.1, "mean_absolute_difference_as_percent_of_the_mean_size": 12.1, "mean_absolute_difference_in_changes_between_members_as_percent_of_their_mean_size": 19.5}, "HSE06 against r²SCAN+rVV10": {"on_each_member's_sign": {"agree": 7, "disagree": 0}, "on_each_pair's_order": {"agree": 20, "disagree": 1}, "mean_difference": -4.65, "mean_absolute_difference_as_percent_of_the_mean_size": 4.9, "mean_absolute_difference_in_changes_between_members_as_percent_of_their_mean_size": 23.2}}}, {"quantity": "the energy with no polar shift over the polar form's, on that form's lattice, in meV per cell", "methods_and_checks": ["Plane-wave PAW DFT in VASP, for free-standing layers with static nuclei, each in its method's own structure. Any values in HSE06 or the RPA are instead single points on the r²SCAN+rVV10 structures. Each layer's type of structure is assumed, and it may never have been made in that form. The cell is hexagonal, with 10 atoms. The polar shift is the height of the mobile ion (Cu or Ag) over the middle of the chalcogens' two planes. The barrier is the top of the path over the polar form, with that form's lattice held. Polarisations, energies and gaps weren't checked against measurements. r²SCAN+rVV10's polar displacements are 21% off those measured in bulk crystals."], "members": [{"member": "−4% strain", "note": "Its HSE06 values are at 600 eV and 6×6 k-points, which is finer than in most cases.", "r²SCAN+rVV10": 86.85, "r²SCAN": 148.0, "PBEsol": 74.82, "LDA": 57.18, "HSE06": 60.99}, {"member": "−2% strain", "r²SCAN+rVV10": 183.29, "r²SCAN": 238.05, "PBEsol": 163.53, "LDA": 151.96, "HSE06": 165.56}, {"member": "−1% strain", "r²SCAN+rVV10": 221.32, "r²SCAN": 274.38, "PBEsol": 197.32, "LDA": 185.82, "HSE06": 202.79}, {"member": "0% strain", "note": "In r²SCAN+rVV10, r²SCAN, PBEsol and LDA another form lies lower.", "r²SCAN+rVV10": 255.25, "r²SCAN": 307.36, "PBEsol": 227.6, "LDA": 214.43, "HSE06": 235.96}, {"member": "+1% strain", "r²SCAN+rVV10": 286.83, "r²SCAN": 339.07, "PBEsol": 256.69, "LDA": 240.51, "HSE06": 266.51}, {"member": "+2% strain", "r²SCAN+rVV10": 317.53, "r²SCAN": 370.36, "PBEsol": 286.59, "LDA": 266.58, "HSE06": 295.22}, {"member": "+4% strain", "r²SCAN+rVV10": 380.16, "r²SCAN": 434.92, "PBEsol": 354.17, "LDA": 326.38, "HSE06": 351.96}], "agreement": {"margin": 0.5, "all methods": {"on_each_member's_sign": {"agree": 7, "disagree": 0}, "on_each_pair's_order": {"agree": 21, "disagree": 0}}, "r²SCAN against r²SCAN+rVV10": {"on_each_member's_sign": {"agree": 7, "disagree": 0}, "on_each_pair's_order": {"agree": 21, "disagree": 0}, "mean_difference": 54.4, "mean_absolute_difference_as_percent_of_the_mean_size": 22.0, "mean_absolute_difference_in_changes_between_members_as_percent_of_their_mean_size": 2.8}, "PBEsol against r²SCAN+rVV10": {"on_each_member's_sign": {"agree": 7, "disagree": 0}, "on_each_pair's_order": {"agree": 21, "disagree": 0}, "mean_difference": -24.4, "mean_absolute_difference_as_percent_of_the_mean_size": 9.8, "mean_absolute_difference_in_changes_between_members_as_percent_of_their_mean_size": 6.7}, "LDA against r²SCAN+rVV10": {"on_each_member's_sign": {"agree": 7, "disagree": 0}, "on_each_pair's_order": {"agree": 21, "disagree": 0}, "mean_difference": -41.2, "mean_absolute_difference_as_percent_of_the_mean_size": 16.7, "mean_absolute_difference_in_changes_between_members_as_percent_of_their_mean_size": 10.1}, "HSE06 against r²SCAN+rVV10": {"on_each_member's_sign": {"agree": 7, "disagree": 0}, "on_each_pair's_order": {"agree": 21, "disagree": 0}, "mean_difference": -21.7, "mean_absolute_difference_as_percent_of_the_mean_size": 8.8, "mean_absolute_difference_in_changes_between_members_as_percent_of_their_mean_size": 4.0}}}, {"quantity": "the polar shift, in Å", "methods_and_checks": ["Plane-wave PAW DFT in VASP, for free-standing layers with static nuclei, each in its method's own structure. Any values in HSE06 or the RPA are instead single points on the r²SCAN+rVV10 structures. Each layer's type of structure is assumed, and it may never have been made in that form. The cell is hexagonal, with 10 atoms. The polar shift is the height of the mobile ion (Cu or Ag) over the middle of the chalcogens' two planes. The barrier is the top of the path over the polar form, with that form's lattice held. Polarisations, energies and gaps weren't checked against measurements. r²SCAN+rVV10's polar displacements are 21% off those measured in bulk crystals."], "members": [{"member": "−4% strain", "note": "Its HSE06 values are at 600 eV and 6×6 k-points, which is finer than in most cases.", "r²SCAN+rVV10": 1.334, "r²SCAN": 1.384, "PBEsol": 1.374, "LDA": 1.382}, {"member": "−2% strain", "r²SCAN+rVV10": 1.365, "r²SCAN": 1.394, "PBEsol": 1.378, "LDA": 1.381}, {"member": "−1% strain", "r²SCAN+rVV10": 1.364, "r²SCAN": 1.391, "PBEsol": 1.375, "LDA": 1.376}, {"member": "0% strain", "note": "In r²SCAN+rVV10, r²SCAN, PBEsol and LDA another form lies lower.", "r²SCAN+rVV10": 1.361, "r²SCAN": 1.394, "PBEsol": 1.371, "LDA": 1.37}, {"member": "+1% strain", "r²SCAN+rVV10": 1.358, "r²SCAN": 1.384, "PBEsol": 1.364, "LDA": 1.362}, {"member": "+2% strain", "r²SCAN+rVV10": 1.355, "r²SCAN": 1.38, "PBEsol": 1.36, "LDA": 1.356}, {"member": "+4% strain", "r²SCAN+rVV10": 1.348, "r²SCAN": 1.379, "PBEsol": 1.358, "LDA": 1.348}], "agreement": {"margin": 0.01, "all methods": {"on_each_member's_sign": {"agree": 7, "disagree": 0}, "on_each_pair's_order": {"agree": 3, "disagree": 4, "too_close_to_tell": 14}}, "r²SCAN against r²SCAN+rVV10": {"on_each_member's_sign": {"agree": 7, "disagree": 0}, "on_each_pair's_order": {"agree": 3, "disagree": 0, "too_close_to_tell": 18}, "mean_difference": 0.0316, "mean_absolute_difference_as_percent_of_the_mean_size": 2.3, "mean_absolute_difference_in_changes_between_members_as_percent_of_their_mean_size": 71.0}, "PBEsol against r²SCAN+rVV10": {"on_each_member's_sign": {"agree": 7, "disagree": 0}, "on_each_pair's_order": {"agree": 3, "disagree": 2, "too_close_to_tell": 16}, "mean_difference": 0.0136, "mean_absolute_difference_as_percent_of_the_mean_size": 1.0, "mean_absolute_difference_in_changes_between_members_as_percent_of_their_mean_size": 91.6}, "LDA against r²SCAN+rVV10": {"on_each_member's_sign": {"agree": 7, "disagree": 0}, "on_each_pair's_order": {"agree": 3, "disagree": 4, "too_close_to_tell": 14}, "mean_difference": 0.0129, "mean_absolute_difference_as_percent_of_the_mean_size": 0.9, "mean_absolute_difference_in_changes_between_members_as_percent_of_their_mean_size": 138.9}}}, {"quantity": "the gap, in eV", "methods_and_checks": ["Plane-wave PAW DFT in VASP, for free-standing layers with static nuclei, each in its method's own structure. Any values in HSE06 or the RPA are instead single points on the r²SCAN+rVV10 structures. Each layer's type of structure is assumed, and it may never have been made in that form. The cell is hexagonal, with 10 atoms. The polar shift is the height of the mobile ion (Cu or Ag) over the middle of the chalcogens' two planes. The barrier is the top of the path over the polar form, with that form's lattice held. Polarisations, energies and gaps weren't checked against measurements. r²SCAN+rVV10's polar displacements are 21% off those measured in bulk crystals."], "members": [{"member": "−4% strain", "note": "Its HSE06 values are at 600 eV and 6×6 k-points, which is finer than in most cases.", "r²SCAN+rVV10": 2.28, "r²SCAN": 2.284, "PBEsol": 1.811, "PBEsol with spin–orbit coupling": 1.8, "LDA": 1.773, "HSE06": 3.03}, {"member": "−2% strain", "r²SCAN+rVV10": 2.224, "r²SCAN": 2.208, "PBEsol": 1.81, "PBEsol with spin–orbit coupling": 1.794, "LDA": 1.809, "HSE06": 2.996}, {"member": "−1% strain", "r²SCAN+rVV10": 2.162, "r²SCAN": 2.138, "PBEsol": 1.775, "PBEsol with spin–orbit coupling": 1.757, "LDA": 1.79, "HSE06": 2.946}, {"member": "0% strain", "note": "In r²SCAN+rVV10, r²SCAN, PBEsol and LDA another form lies lower.", "r²SCAN+rVV10": 2.083, "r²SCAN": 2.055, "PBEsol": 1.72, "PBEsol with spin–orbit coupling": 1.7, "LDA": 1.749, "HSE06": 2.843}, {"member": "+1% strain", "r²SCAN+rVV10": 1.992, "r²SCAN": 1.958, "PBEsol": 1.652, "PBEsol with spin–orbit coupling": 1.631, "LDA": 1.693, "HSE06": 2.726}, {"member": "+2% strain", "r²SCAN+rVV10": 1.884, "r²SCAN": 1.84, "PBEsol": 1.542, "PBEsol with spin–orbit coupling": 1.534, "LDA": 1.609, "HSE06": 2.603}, {"member": "+4% strain", "r²SCAN+rVV10": 1.633, "r²SCAN": 1.592, "PBEsol": 1.3, "PBEsol with spin–orbit coupling": 1.294, "LDA": 1.359, "HSE06": 2.351}], "agreement": {"margin": 0.02, "all methods": {"on_each_member's_sign": {"agree": 7, "disagree": 0}, "on_each_pair's_order": {"agree": 18, "disagree": 1, "too_close_to_tell": 2}}, "r²SCAN against r²SCAN+rVV10": {"on_each_member's_sign": {"agree": 7, "disagree": 0}, "on_each_pair's_order": {"agree": 21, "disagree": 0}, "mean_difference": -0.0261, "mean_absolute_difference_as_percent_of_the_mean_size": 1.3, "mean_absolute_difference_in_changes_between_members_as_percent_of_their_mean_size": 7.3}, "PBEsol against r²SCAN+rVV10": {"on_each_member's_sign": {"agree": 7, "disagree": 0}, "on_each_pair's_order": {"agree": 20, "disagree": 0, "too_close_to_tell": 1}, "mean_difference": -0.378, "mean_absolute_difference_as_percent_of_the_mean_size": 18.6, "mean_absolute_difference_in_changes_between_members_as_percent_of_their_mean_size": 21.5}, "PBEsol with spin–orbit coupling against r²SCAN+rVV10": {"on_each_member's_sign": {"agree": 7, "disagree": 0}, "on_each_pair's_order": {"agree": 20, "disagree": 0, "too_close_to_tell": 1}, "mean_difference": -0.393, "mean_absolute_difference_as_percent_of_the_mean_size": 19.3, "mean_absolute_difference_in_changes_between_members_as_percent_of_their_mean_size": 22.5}, "LDA against r²SCAN+rVV10": {"on_each_member's_sign": {"agree": 7, "disagree": 0}, "on_each_pair's_order": {"agree": 18, "disagree": 1, "too_close_to_tell": 2}, "mean_difference": -0.354, "mean_absolute_difference_as_percent_of_the_mean_size": 17.4, "mean_absolute_difference_in_changes_between_members_as_percent_of_their_mean_size": 37.7}, "HSE06 against r²SCAN+rVV10": {"on_each_member's_sign": {"agree": 7, "disagree": 0}, "on_each_pair's_order": {"agree": 21, "disagree": 0}, "mean_difference": 0.748, "mean_absolute_difference_as_percent_of_the_mean_size": 36.7, "mean_absolute_difference_in_changes_between_members_as_percent_of_their_mean_size": 11.8}}}]}